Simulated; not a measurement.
{"formula": "Sr2CuTeO6", "space_group": "I4/m", "property": "altermagnetism and spin splitting", "method": {"name": "r²SCAN", "program": "dft", "known_error": "Its classing of a given order agreed with a second analysis for all 137 antiferromagnets in our tests, so it is as sure as the calculated order and structure."}, "notes": ["The values leave out spin–orbit coupling.", "The remaining notes are on the crystal's structure and ground state.", "r²SCAN can choose the wrong magnetic order, or give one to a crystal that really has none."], "caution": "The crystal's structure or ground state is in some doubt; see the notes after the results.", "values": {"is_altermagnet": false, "largest_spin_moment_within_a_sphere_μB": 0.68}, "measured": ["Measured: ordered moment 0.69 μB (tetragonal double perovskite, powder, for Cu, 1.5 K, neutron diffraction).", "Measured: ordered moment 0.69 μB (for Cu, at 1.5 K, by neutron diffraction)."], "structure": {"cell": {"a": 5.418, "c": 8.555}, "sites": [["Sr", "4d", 0, 0.5, 0.25], ["Cu", "2a", 0, 0, 0], ["Te", "2b", 0, 0, 0.5], ["O", "4e", 0, 0, 0.2759], ["O", "8h", 0.2013, 0.3035, 0]], "relaxed_in": "r²SCAN", "starting_structure": "a measured one from the Crystallography Open Database"}, "ground_state": {"method": "r²SCAN", "program": "dft", "energy_above_hull_meV_per_atom": 0, "magnetic_order": "antiferromagnetic"}, "notes_on_the_results": {"notes": ["In the calculated order, spins are opposed in all of the Cu–Cu pairs at 5.42 Å and in half at 5.74 Å. The real crystal's pattern can be another.", "It isn't an altermagnet, since a translation takes one spin's atoms to the other's, which makes the two spins' bands the same at every k-point. None of the orders that were searched is one.", "The remaining notes are on the crystal's structure and ground state.", "Without a U, the gap in r²SCAN of a compound with moments on an open d shell can be several times too narrow."]}}